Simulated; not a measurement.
{"formula": "SrPt4Si12", "space_group": "Im-3", "property": "electric field gradients and quadrupole couplings", "method": {"name": "r²SCAN", "program": "dft", "known_error": "These runs use's own PAW data, which differ from the ground state's."}, "notes": ["The gradients are for atoms at rest. Vzz is the tensor's principal value of largest size.", "Spin–orbit coupling is left out, which can move the gradients at and beside Pt. In our tests it moved some heavy elements' by next to nothing, and Bi's in Bi₂Se₃ by over half.", "We haven't compared a gradient at Pt with measurement, so the known error doesn't cover it."], "caution": "Some of these results are doubtful; see the notes after them.", "values": {"sites": {"Sr": {"Vzz_1e21_V_per_m2": 0.0}, "Pt": {"Vzz_1e21_V_per_m2": 7.62, "asymmetry": 0.0, "Vzz_axis": "along ⟨111⟩"}, "Si": {"Vzz_1e21_V_per_m2": 1.93, "asymmetry": 0.86}}}, "structure": {"cell": {"a": 8.393}, "sites": [["Sr", "2a", 0, 0, 0], ["Pt", "8c", 0.25, 0.25, 0.25], ["Si", "24g", 0, 0.1482, 0.3584]], "relaxed_in": "r²SCAN", "starting_structure": "a calculated one from the Alexandria database"}, "ground_state": {"method": "r²SCAN", "program": "dft", "energy_above_hull_meV_per_atom": 77, "magnetic_order": "none"}, "notes_on_the_results": {"notes": ["At Pt, a coarser mesh of k-points changes the gradient by 6%.", "Among the atoms of Pt, Vzz lies along 4 different directions.", "By Löwdin's projections in the DFT code, Pt's d orbitals hold 8.92 electrons, and dxy + dx²−y² − (dxz + dyz)/2 − dz² is −0.07, with z along the axis of Vzz. These counts move charge from anions to cations, so they compare only between sites with like neighbours, and to about 0.03 electron. A positive imbalance makes Vzz more positive, but uneven p orbitals, which aren't counted, often outweigh it.", "The gradient at Pt is what is left of large parts that cancel.", "At Si, a coarser mesh of k-points may change the gradient by up to a quarter, or by 0.04 × 10²¹ V/m² where it is small.", "Where the asymmetry is near 1, Vzz's sign and axis say little."]}, "run_times": {"this_property": ["r²SCAN single point with electric field gradients (17 atoms, 9×9×9 k-mesh): 29 s on 4 vCPUs (Intel Xeon).", "r²SCAN single point with electric field gradients on a coarser k-mesh as a check (17 atoms, 7×7×7 k-mesh): 14 s on 4 vCPUs (Intel Xeon).", "r²SCAN single point (17 atoms, 7×7×7 k-mesh): 14 s on 4 vCPUs (AMD EPYC).", "Together these used 3.8 vCPU-minutes."]}}